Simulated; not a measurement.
{"formula": "LiAuSb", "space_group": "F-43m", "property": "surface energy and work function", "of": {"face": "(1 1 1)", "terminations": ["Au, with Sb at 0.92 Å beneath it as cut", "Li, with Sb at 0.92 Å beneath it as cut"]}, "method": {"name": "r²SCAN on a slab", "program": "dft", "known_error": "In our r²SCAN tests, work functions were 0.2 eV too low on average and up to 0.7 (37 faces of 16 crystals), and five elements' mean surface energies within 21% of measurement; compounds' are untested."}, "notes": ["The surface stress is rough: in our test on one face of a metal, it went from 0.8 to 1.9 N/m with the mesh and the thickness.", "The cut breaks 17.1 Li–Au (3.19 Å), 5.7 Au–Sb (2.76 Å) and 5.7 Li–Sb (2.76 Å) bonds per nm², for the two new faces together.", "The slab's two sides differ, so its energy and stress are their means, and any pair of numbers is in the order of the terminations.", "The slab is bare and stoichiometric. A learned potential (PET-OMat) chose its cut and starting positions, from which r²SCAN relaxed it, with its middle held. A reconstruction may have been missed, and no other thickness was tried.", "The values leave out spin–orbit coupling."], "caution": "Some of these results are doubtful; see the notes after them.", "structure": {"cell": {"a": 6.374}, "sites": [["Li", "4a", 0, 0, 0], ["Au", "4b", 0.5, 0.5, 0.5], ["Sb", "4c", 0.25, 0.25, 0.25]], "relaxed_in": "r²SCAN", "starting_structure": "a calculated one from the Materials Project", "slab": {"atoms": 12, "thickness_A": 14.7, "surface_cell": {"a": 4.51, "b": 4.51, "gamma": 120.0}}}, "values": {"mean_surface_energy_J_per_m2": 0.38, "work_function_eV": [5.01, 3.78], "mean_tensile_surface_stress_averaged_over_directions_N_per_m": -1.4, "outer_atoms_move_out_from_slab_middle_A": [{"Au": -0.72}, {"Li": -0.29}]}, "ground_state": {"method": "r²SCAN", "program": "dft", "energy_above_hull_meV_per_atom": 157, "magnetic_order": "none"}, "notes_on_the_results": {"notes": ["The atoms of so soft a crystal can stay where the learned potential left them, with forces under the limit, so the outer atoms' moves are unsure.", "The remaining notes are on the crystal's structure and ground state.", "The crystal lies 157 meV per atom above another structure of this formula, one from Alexandria in space group F-43m too but with its atoms arranged differently."]}, "run_times": {"this_property": ["The learned potential PET-OMat, first guess at the structure, which DFT may not use (3 atoms): 10 s on 4 vCPUs (AMD EPYC).", "The learned potential PET-OMat, screening and relaxations of candidate slabs, 4 runs (at most 112 atoms): from 55 s (1 face) to 3.5 min (8 faces) on 16 vCPUs, summing to 7.3 min.", "r²SCAN relaxation in a fixed cell, 4 runs (cell with vacuum): from 12 s (12 atoms, 64 k-points, 4 steps) to 5.8 min (48 atoms, 20 k-points, 16 steps) on 16 vCPUs (AMD EPYC), summing to 8.2 min.", "r²SCAN single point, 4 runs: from 30 s (6 atoms, 1,428 k-points) to 1.9 min (48 atoms, 42 k-points, cell with vacuum) on 16 vCPUs (AMD EPYC), summing to 5.1 min.", "r²SCAN single point, 4 runs: from 21 s (3 atoms, 2,592 k-points) to 59 s (3 atoms, 2,856 k-points) on 4 vCPUs (AMD EPYC), summing to 2.5 min.", "Together these used 5.7 vCPU-hours.", "These runs were for 4 cuts of its faces together."]}}